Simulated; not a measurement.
{"material": "amorphous Sn₀.₇Hf₀.₃O₂ on GaN", "family": "amorphous insulators on GaN and silicon carbide", "design": {"channel": "GaN", "host": "Sn", "guest": "Hf", "share": 0.3, "nitrogen": 0}, "what": "one cell of amorphous Sn₀.₇Hf₀.₃O₂", "formula": "Hf11Sn25O72", "method": "Quenched from the melt with the learned potential PET-MAD, which also gave the vibrations, and relaxed with its cell in r²SCAN (our DFT code). The gap with vibrations is from one snapshot, so its difference from the gap at rest is noisy. A gap is at Γ. It passes over one filled level for every 20 anions, and up to as many empty ones that are spread over fewer than ten atoms. The optical permittivity is from r²SCAN in VASP.", "check_against_measurements": {"summary": "Barriers for holes were compared with 18 photoemission values from three groups, mostly of simple oxides on GaN. A change of insulator within one group's values was 0.63 eV off, against 1.03 eV for predicting no change, but among the metal oxides alone it was hardly better than predicting no change. Barriers for electrons failed the same check (1.6 eV off, no better than no change), and oxynitrides, the interface's own dipole and the other properties are unchecked.", "properties": {"barrier for holes": {"bar": "missed, with an error in a change of 0.63 eV, where 0.5 was allowed and predicting no change gives 1.03", "least_change_taken_as_resolved": "0.65 eV"}}, "failed": {"barrier for electrons": "an error in a change of 1.63 eV, against a bar of 0.50 and 1.60 for predicting no change"}}, "known_limit": "Against 12 measured cases on GaN and SiC, ten of this method's conduction edges were within about 0.8 eV, as often high as low. MgO's was about 3 eV too low, and that of an oxide of Al and Ti 1.5 eV too high. So a change in the barrier for electrons between insulators was no better than predicting none.", "caveats": ["By our own rule, a cell is partly crystallised if its cations' strongest Bragg peak is over half a perfect crystal's. Glassy ones have 0.15 to 0.4 of it, and some lie between.", "The hybrid's gaps of these glasses can miss those of real films by about 2 eV either way. Silica's is 9.9 eV against a measured 8.9 (Afanas'ev and Stesmans, 2000), and MgO's barriers on GaN are 2.3 eV for holes and 0.1 for electrons, against a measured 1.2 and 2.8 (Supardan and colleagues, 2019)."], "quench_ps": 14.4, "partly_crystallised": false, "density_g_cm3": 7.032, "optical_permittivity_zz": 3.996, "gap_ev": {"r2scan": 2.23, "hse06": 3.241, "dielectric_dependent_pbe0": 3.983, "dielectric_dependent_pbe0_with_vibrations": 3.728}, "cations": {"Hf": {"anions_around": 6.545, "median_bond_angstrom": 2.126}, "Sn": {"anions_around": 5.68, "median_bond_angstrom": 2.059}}, "largest_force_left_ev_angstrom": 0.018, "structure_from_learned_potential": {"lattice_angstrom": [[11.288, 0.0, 0.0], [0.0, 11.288, 0.0], [0.0, 0.0, 11.288]], "sites_fractional": [["O", 0.1495, 0.0179, 0.8724], ["Hf", 0.3666, 0.0262, 0.2104], ["O", 0.0614, 0.8146, 0.4281], ["O", 0.6685, 0.9065, 0.4438], ["Sn", 0.5122, 0.6707, 0.1341], ["Hf", 0.4409, 0.2115, 0.6901], ["O", 0.6941, 0.0457, 0.1877], ["O", 0.1619, 0.1991, 0.0306], ["Hf", 0.1218, 0.8881, 0.996], ["O", 0.1099, 0.7765, 0.8651], ["O", 0.7996, 0.8444, 0.0041], ["O", 0.5348, 0.5832, 0.2908], ["Sn", 0.1318, 0.6568, 0.7349], ["O", 0.5798, 0.7706, 0.7285], ["O", 0.0519, 0.1801, 0.5446], ["O", 0.4759, 0.9095, 0.1044], ["Sn", 0.5202, 0.5509, 0.4762], ["Sn", 0.9745, 0.4644, 0.1227], ["O", 0.247, 0.363, 0.8668], ["O", 0.0368, 0.0967, 0.304], ["O", 0.9898, 0.7001, 0.6406], ["O", 0.9291, 0.4267, 0.4282], ["O", 0.3765, 0.1516, 0.8654], ["O", 0.303, 0.6203, 0.8133], ["O", 0.5512, 0.0399, 0.6645], ["Sn", 0.2269, 0.1674, 0.5188], ["Sn", 0.7348, 0.2215, 0.1586], ["O", 0.8759, 0.1659, 0.0544], ["O", 0.8287, 0.1933, 0.3128], ["O", 0.0677, 0.5124, 0.8041], ["O", 0.6527, 0.4279, 0.4292], ["O", 0.1281, 0.5519, 0.5506], ["O", 0.6231, 0.6912, 0.4901], ["Sn", 0.9232, 0.124, 0.6538], ["Sn", 0.8314, 0.2335, 0.8947], ["Sn", 0.413, 0.9928, 0.9472], ["O", 0.5614, 0.2836, 0.5742], ["O", 0.7776, 0.6179, 0.828], ["O", 0.4172, 0.8425, 0.5502], ["O", 0.7899, 0.091, 0.778], ["Sn", 0.6687, 0.9461, 0.7591], ["O", 0.2167, 0.9473, 0.2874], ["Sn", 0.5143, 0.9852, 0.4938], ["O", 0.5954, 0.9877, 0.9138], ["O", 0.2275, 0.7804, 0.6455], ["O", 0.3585, 0.8927, 0.8037], ["O", 0.8565, 0.8886, 0.3024], ["O", 0.8135, 0.3892, 0.1714], ["Sn", 0.8979, 0.4883, 0.8056], ["Hf", 0.5043, 0.262, 0.3868], ["O", 0.8433, 0.522, 0.6234], ["Sn", 0.2731, 0.8451, 0.4307], ["Sn", 0.2629, 0.4494, 0.5167], ["Hf", 0.9794, 0.2666, 0.4005], ["O", 0.0212, 0.9666, 0.6835], ["O", 0.8717, 0.0129, 0.514], ["Sn", 0.7286, 0.7588, 0.3586], ["Sn", 0.4902, 0.2714, 0.9688], ["O", 0.4076, 0.4209, 0.4176], ["Sn", 0.1908, 0.6414, 0.2056], ["O", 0.1751, 0.3143, 0.424], ["O", 0.6115, 0.5249, 0.6391], ["Sn", 0.9429, 0.8557, 0.5704], ["Sn", 0.2004, 0.9494, 0.7145], ["O", 0.1035, 0.785, 0.1521], ["O", 0.3793, 0.595, 0.5774], ["O", 0.8381, 0.2482, 0.5517], ["Sn", 0.7566, 0.6716, 0.9969], ["Hf", 0.7242, 0.6681, 0.648], ["O", 0.5855, 0.744, 0.9872], ["O", 0.5998, 0.3092, 0.2368], ["Hf", 0.7138, 0.3723, 0.5998], ["O", 0.9123, 0.609, 0.0464], ["O", 0.0482, 0.5694, 0.2858], ["O", 0.2725, 0.959, 0.056], ["Sn", 0.4053, 0.738, 0.7004], ["Hf", 0.9702, 0.5888, 0.4592], ["O", 0.3086, 0.3189, 0.6235], ["Hf", 0.038, 0.913, 0.272], ["Sn", 0.653, 0.9103, 0.0757], ["Sn", 0.291, 0.5046, 0.9575], ["O", 0.4284, 0.9309, 0.3476], ["O", 0.8404, 0.7261, 0.4969], ["O", 0.0161, 0.9846, 0.1007], ["O", 0.2853, 0.6898, 0.3471], ["Hf", 0.6908, 0.4808, 0.2575], ["O", 0.3783, 0.1796, 0.2949], ["O", 0.7904, 0.844, 0.6883], ["Sn", 0.7653, 0.0361, 0.3659], ["O", 0.9218, 0.3854, 0.9557], ["O", 0.2145, 0.9833, 0.5284], ["O", 0.5322, 0.3066, 0.8024], ["O", 0.4046, 0.1361, 0.5131], ["Hf", 0.1756, 0.2061, 0.8581], ["O", 0.3405, 0.644, 0.0915], ["O", 0.0289, 0.3199, 0.2177], ["O", 0.6718, 0.2474, 0.9928], ["O", 0.7849, 0.352, 0.77], ["O", 0.9958, 0.2098, 0.7998], ["O", 0.6386, 0.7848, 0.2099], ["O", 0.4329, 0.4262, 0.0271], ["Sn", 0.0344, 0.1611, 0.1369], ["O", 0.8064, 0.6045, 0.3134], ["O", 0.611, 0.1185, 0.4099], ["O", 0.1521, 0.5165, 0.0768], ["O", 0.4556, 0.1293, 0.0724], ["O", 0.2456, 0.1256, 0.6969], ["O", 0.6532, 0.558, 0.0962]]}, "structure_after_r2scan": {"lattice_angstrom": [[11.247, -0.198, -0.073], [-0.198, 11.373, -0.243], [-0.073, -0.243, 11.24]], "sites_fractional": [["O", 0.152, 0.017, 0.8681], ["Hf", 0.3649, 0.0306, 0.2111], ["O", 0.0614, 0.8214, 0.4227], ["O", 0.6605, 0.9057, 0.4391], ["Sn", 0.5071, 0.6238, 0.1249], ["Hf", 0.4418, 0.2283, 0.6977], ["O", 0.6914, 0.0353, 0.1869], ["O", 0.1626, 0.1955, 0.0349], ["Hf", 0.1242, 0.8907, 0.9901], ["O", 0.101, 0.7673, 0.8672], ["O", 0.7938, 0.8281, 0.0213], ["O", 0.5336, 0.5581, 0.2875], ["Sn", 0.1269, 0.6581, 0.7264], ["O", 0.5797, 0.7755, 0.7258], ["O", 0.0556, 0.1801, 0.5439], ["O", 0.4733, 0.9214, 0.1014], ["Sn", 0.5233, 0.5437, 0.4821], ["Sn", 0.9788, 0.4542, 0.1372], ["O", 0.2575, 0.36, 0.8753], ["O", 0.0331, 0.0924, 0.3009], ["O", 0.9836, 0.704, 0.6351], ["O", 0.9341, 0.4235, 0.4146], ["O", 0.3891, 0.1568, 0.8665], ["O", 0.2992, 0.6244, 0.8069], ["O", 0.5526, 0.044, 0.6682], ["Sn", 0.231, 0.1727, 0.52], ["Sn", 0.7317, 0.2085, 0.1561], ["O", 0.8706, 0.1551, 0.0497], ["O", 0.8278, 0.1884, 0.3119], ["O", 0.0711, 0.511, 0.797], ["O", 0.6515, 0.4186, 0.4319], ["O", 0.1258, 0.5551, 0.5499], ["O", 0.6241, 0.6869, 0.4889], ["Sn", 0.925, 0.127, 0.6509], ["Sn", 0.8343, 0.2339, 0.8953], ["Sn", 0.4216, 0.0044, 0.9481], ["O", 0.5696, 0.2881, 0.5862], ["O", 0.7882, 0.618, 0.8225], ["O", 0.4136, 0.8462, 0.5468], ["O", 0.7884, 0.0976, 0.7732], ["Sn", 0.6669, 0.9481, 0.7562], ["O", 0.2133, 0.9481, 0.2814], ["Sn", 0.5132, 0.9896, 0.4966], ["O", 0.6031, 0.9767, 0.9185], ["O", 0.2238, 0.7851, 0.6455], ["O", 0.3613, 0.9009, 0.8021], ["O", 0.8495, 0.8854, 0.2976], ["O", 0.8163, 0.3795, 0.1735], ["Sn", 0.9133, 0.4965, 0.8598], ["Hf", 0.5117, 0.262, 0.3957], ["O", 0.8334, 0.5312, 0.5874], ["Sn", 0.2704, 0.8509, 0.4229], ["Sn", 0.2611, 0.4526, 0.5206], ["Hf", 0.9814, 0.2642, 0.4013], ["O", 0.0262, 0.9743, 0.6788], ["O", 0.8685, 0.0135, 0.5124], ["Sn", 0.7207, 0.7565, 0.3549], ["Sn", 0.4916, 0.2874, 0.9788], ["O", 0.4072, 0.4136, 0.4259], ["Sn", 0.1847, 0.6486, 0.1966], ["O", 0.175, 0.3145, 0.4265], ["O", 0.6136, 0.529, 0.6448], ["Sn", 0.9455, 0.8611, 0.5659], ["Sn", 0.2075, 0.9573, 0.708], ["O", 0.0972, 0.7851, 0.1428], ["O", 0.3797, 0.5983, 0.5754], ["O", 0.8448, 0.2553, 0.5583], ["Sn", 0.746, 0.6614, 0.9927], ["Hf", 0.7331, 0.6723, 0.647], ["O", 0.5733, 0.7181, 0.9871], ["O", 0.6016, 0.2987, 0.2364], ["Hf", 0.7255, 0.3816, 0.6095], ["O", 0.9028, 0.5811, 0.026], ["O", 0.0422, 0.571, 0.2746], ["O", 0.2746, 0.9691, 0.0508], ["Sn", 0.403, 0.7458, 0.6963], ["Hf", 0.9571, 0.589, 0.4601], ["O", 0.3092, 0.3283, 0.6287], ["Hf", 0.0316, 0.9119, 0.266], ["Sn", 0.6425, 0.8906, 0.0803], ["Sn", 0.2845, 0.516, 0.9502], ["O", 0.4236, 0.9381, 0.3472], ["O", 0.8375, 0.7369, 0.491], ["O", 0.0129, 0.9796, 0.0937], ["O", 0.2789, 0.6931, 0.342], ["Hf", 0.6945, 0.4694, 0.2622], ["O", 0.3764, 0.1815, 0.3031], ["O", 0.7937, 0.8503, 0.6907], ["Sn", 0.7615, 0.0327, 0.3638], ["O", 0.9508, 0.365, 0.9706], ["O", 0.2196, 0.9885, 0.5263], ["O", 0.5281, 0.333, 0.8158], ["O", 0.4082, 0.143, 0.52], ["Hf", 0.174, 0.205, 0.8635], ["O", 0.3337, 0.6529, 0.0856], ["O", 0.0336, 0.3113, 0.2221], ["O", 0.6737, 0.2494, 0.9906], ["O", 0.8003, 0.3686, 0.7837], ["O", 0.9991, 0.2078, 0.8022], ["O", 0.6199, 0.7663, 0.2098], ["O", 0.4349, 0.4537, 0.0329], ["Sn", 0.0305, 0.155, 0.1344], ["O", 0.8068, 0.6026, 0.3165], ["O", 0.613, 0.1191, 0.4143], ["O", 0.1467, 0.5159, 0.0706], ["O", 0.4592, 0.1452, 0.0776], ["O", 0.2488, 0.1344, 0.6997], ["O", 0.6641, 0.5404, 0.0954]]}, "run_times": ["r²SCAN and HSE06 on the channel's crystal in our DFT code (4 atoms): 11 s on 16 vCPUs (Intel Xeon).", "melt, quench and vibrations of the glass with PET-MAD, 6 runs (108 atoms): 1,080 to 2,006 s each on 4 vCPUs (AMD EPYC, Intel Xeon).", "r²SCAN relaxation of the glass in our DFT code, 6 runs (108 atoms): 212 to 473 s each on 16 vCPUs (Intel Xeon).", "levels of the glass in our DFT code, once with HSE06 and twice with dielectric-dependent PBE0, 6 runs (108 atoms): 682 to 1,866 s each on 16 vCPUs (Intel Xeon).", "melt and quench of the insulator on the channel with PET-MAD, 10 runs (288 atoms): 807 to 1,310 s each on 16 vCPUs (AMD EPYC, Intel Xeon).", "r²SCAN relaxation of the stack in our DFT code, 10 runs (378 atoms): 413 to 1,434 s each on 16 vCPUs (Intel Xeon)."]}